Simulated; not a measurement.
{"formula": "TiTeS", "space_group": "P3m1", "property": "electric field gradients and quadrupole couplings", "method": {"name": "r²SCAN+rVV10", "program": "dft", "known_error": "In our tests on 74 crystals, 83 quadrupole couplings of various elements lay typically 10% from the measured ones, and within 25% four times in five, though small ones can be far off."}, "notes": ["The gradients are for atoms at rest. Vzz is the tensor's principal value of largest size. A coupling is the size of eQVzz/h, for the isotope's tabulated quadrupole moment Q (Stone, IAEA, INDC(NDS)-0833, 2021).", "Spin–orbit coupling is left out, which can move the gradients at and beside Te. In our tests it moved some heavy elements' by next to nothing, and Bi's in Bi₂Se₃ by over half."], "caution": "Some of these results are doubtful; see the notes after them.", "values": {"sites": {"Ti": {"Vzz_1e21_V_per_m2": -1.34, "asymmetry": 0.0, "Vzz_axis": "along c", "isotope": "49Ti", "quadrupole_coupling_size_MHz": 8.0, "highest_NQR_line_MHz": 1.71}, "Te": {"Vzz_1e21_V_per_m2": -21.3, "asymmetry": 0.0}, "S": {"Vzz_1e21_V_per_m2": 0.25, "asymmetry": 0.0, "isotope": "33S", "quadrupole_coupling_size_MHz": 0.414, "highest_NQR_line_MHz": 0.207}}}, "structure": {"cell": {"a": 3.586, "c": 6.31}, "sites": [["Ti", "1a", 0, 0, 0], ["Te", "1b", "1/3", "2/3", 0.2959], ["S", "1c", "2/3", "1/3", 0.8064]], "relaxed_in": "r²SCAN+rVV10", "starting_structure": "a calculated one from the Materials Project"}, "ground_state": {"method": "r²SCAN+rVV10", "program": "dft", "energy_above_hull_meV_per_atom": 15, "magnetic_order": "none"}, "notes_on_the_results": {"notes": ["At Te and S, a coarser mesh of k-points may change the gradient by up to a quarter, or by 0.04 × 10²¹ V/m² where it is small."]}, "run_times": {"this_property": ["r²SCAN+rVV10 single point with electric field gradients, 2 runs (3 atoms): 10 s (6,591 k-points) and 22 s (17,298 k-points) on 16 vCPUs (AMD EPYC)."]}}